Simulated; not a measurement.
{"formula": "Mg2ZnSnF8", "space_group": "Cmmm", "property": "band gap under pressure", "method": {"name": "r²SCAN, from cells of slightly less and more volume with the shape and atoms relaxed, at 0 K", "program": "dft", "known_error": "In our tests of r²SCAN on nine mostly stiff crystals without moments, the gap's dE/d ln V was on average 1.0 eV from the measured one and its dE/dP 7 meV per GPa, though a soft crystal's error per GPa can be many times that."}, "notes": ["The slopes leave out spin–orbit coupling, which can change them.", "The remaining notes are on the crystal's structure and ground state.", "The gap of a halide in r²SCAN is typically 25 to 35% too narrow, by our tests."], "values": {"gap_slope_with_pressure_meV_per_GPa": -12.1, "gap_slope_with_log_volume_eV": 1.11, "least_direct_gap_slope_with_log_volume_eV": 1.68, "hydrostatic_bulk_modulus_GPa": 91.4}, "structure": {"cell": {"a": 6.832, "b": 6.98, "c": 6.494}, "sites": [["Mg", "4k", 0, 0, 0.2362], ["Zn", "2b", 0.5, 0, 0], ["Sn", "2c", 0.5, 0, 0.5], ["F", "4i", 0, 0.1946, 0], ["F", "4j", 0, 0.1689, 0.5], ["F", "8o", 0.2877, 0, 0.216]], "relaxed_in": "r²SCAN", "starting_structure": "a calculated one from the Alexandria database"}, "ground_state": {"method": "r²SCAN", "program": "dft", "energy_above_hull_meV_per_atom": 103, "band_gap_eV": 3.89, "band_gap_with_spin_orbit_eV": 3.87, "magnetic_order": "none"}, "notes_on_the_results": {"notes": ["With 2% less and more volume (steps of 0.02 in ln V), and the shape and atoms relaxed, the pressure changes by +1.92 and −1.74 GPa, which is a bulk modulus of 91.4 GPa. Each 1% of volume changes a by 0.30%, b by 0.43% and c by 0.28%.", "The r²SCAN gap changes by −23 meV when squeezed and by +22 meV when stretched, so dE/d ln V is 1.11 eV and dE/dP is −12.1 meV per GPa.", "The least direct gap changes by −35 meV when squeezed and by +32 meV when stretched, so its dE/d ln V is 1.68 eV and its dE/dP is −18.4 meV per GPa."]}, "run_times": {"this_property": ["r²SCAN relaxation in a fixed cell, 6 runs (12 atoms, 256 k-points): from 8 s (2 steps) to 13 s (4 steps) on 16 vCPUs (AMD EPYC), summing to 62 s.", "r²SCAN single point with band energies, 3 runs (12 atoms, 72 k-points, bands at 42 k-points): 9 to 10 s each on 4 vCPUs (AMD EPYC), summing to 28 s.", "Together these used 18 vCPU-minutes."]}}